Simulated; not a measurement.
{"what": "Modifying a surface, as before an etch: added HF, on Si(100)-(2×1), with one H on each dimer atom", "coverage": "2 HF molecules in the cell, which is 1.7 per nm², or 1/4 for each (1×1) cell of the unreconstructed face", "series": "The coverage changes, through 1, 2, 3, 4 and 6 in the cell.", "method": "Plane-wave PAW DFT in our DFT code, with a smooth cutoff centred on 570 eV, a Γ-centred 3×3 mesh, a dipole correction, and Gaussian smearing of 0.02 eV, extrapolated to zero. Slabs and gases were relaxed in r²SCAN+rVV10. RPBE, rev-vdW-DF2 and HSE06 are single points on the r²SCAN+rVV10 structures and lattice, and of those only rev-vdW-DF2 has dispersion. The cell keeps the untreated lattice, so a modified layer can be strained. Energies have no zero-point, thermal or spin–orbit terms, and none is a barrier. Each slab's energy had a search for lower electronic states, spin-polarised ones included (a lighter one in HSE06). Each gas is the lowest of a few shapes, in each functional's own lowest spin, which needn't be the measured ground state.", "starting_surface": "H₂₄Si₅₆, over 118.2 Å². The slab was cut from the bulk crystal, with 7 atomic layers and an H-capped back. The lowest 2 layers and their H are held. This is the flat monohydride, whereas a wafer that was last cleaned in HF is rougher and richer in H.", "search": "Basin hopping with short anneals, on the learned potentials PET-MAD-XS and PET-MAD-S (1.6), which have no spin, tried 4,621 structures, with the added atoms on the surface, in its bonds and beneath it. From the lowest, 200 more were tried on another learned potential. The lowest structures on like materials, at a neighbouring coverage (after a further search) and with other added elements were also tried here, first on a learned potential. The surface's own atoms could move, but none was added or lost. A structure didn't count if a molecule had come off (but for a hydride that hydrogen bonds hold), if two like added atoms had bonded, if one lay among the held atoms, or if it stood over 6 Å above the starting top. DFT calculated 20 of them and relaxed 14, with PET-MAD-S choosing the optimiser's steps. The lowest in this cell needn't be the real surface's form, nor one that it can reach.", "known_errors": "This kind's check against measurements passed for structures, and missed for energies and levels. In r²SCAN+rVV10, 25 bond lengths of adatoms on metals, Si and Ge were off by a mean 1.3% (0.03 Å), and the commonest site was right in all 30 layers, though for I on Ni(100) the lowest structure was a rebuilt one, and not the measured overlayer. It overbound H, O, Cl and I on metals by a mean 12% of the bond to the free atom (0.41 eV in 14 cases, against a mark of 8%), and by 28% in the four with a halogen. On those 14, rev-vdW-DF2 erred by 12% and RPBE by 5%. They take the lowest calculated coverage, which can be below the measured one. In r²SCAN+rVV10, eight changes of a work function, ionisation energy or electron affinity were off by a mean 38% (0.51 eV, against a mark of 25%), and 11 of 12 measured signs were right. The largest error was 87% (2.6 eV), for O on diamond, where the search found a rebuilt layer that the real surface needn't have. No binding energy was checked on a semiconductor. Against nine measured enthalpies of reactions among main-group gases, the bare electronic energies were off by a mean 2% (0.16 eV) in r²SCAN+rVV10, 8% in RPBE, 5% in rev-vdW-DF2 and 2% in HSE06. Against four of tungsten's fluorides, which also lack spin–orbit coupling, r²SCAN+rVV10 overbound by a mean 7% (0.9 eV). Removal energies haven't been checked against measurements, and aren't etch rates. They can jump by several eV between coverages, with how well the hole heals. Of about 1,600 whose remaining atoms another calculation also reached, a fifth were over 10% lower with the rest in its lowest known form. RPBE's removal energies can be far below the others'. In one test each on Si, TiN and HfO₂, relaxing the slabs in RPBE at its own volume raised them by 1, 5 and 19% (up to 0.65 eV), which closed under a fifth of that difference. A second search, twice as hard and from another seed, ended over 0.05 eV a cell above or below the first in 3 of 78 plain overlayers, and in 33 of 76 rebuilt layers. Those 33 differed by a median 3% of the mean reaction energy (0.04 eV), and four by over 10%. On the same structures and one k-point, VASP differed from our DFT code by a mean 0.7% in both 173 reaction energies (0.01 eV) and 100 removal energies (0.03 eV). Lower structures can still have been missed. A rebuilt layer's shift of levels depends on the structure that its search ended in, which all the methods share. In 76 such layers a second search moved it by a mean 22% (0.24 eV) in r²SCAN+rVV10, and by up to 2 eV, with a change of sign. It moved 78 plain overlayers' shifts by a mean 4%, and seven of those by 0.05 to 0.5 eV.", "lowest_structure_in_r²SCAN+rVV10": "Back bonds broken in the cell: 2. Added atoms that lie beneath a neighbour: 0. Still whole: 0 of the 2 HF.", "reaction_energies_eV (negative is downhill)": [{"reaction": "HF(g) → HF(surface, split or whole)", "mean_from_the_starting_surface": {"r²SCAN+rVV10": -1.45, "RPBE": -0.89, "rev-vdW-DF2": -1.33, "HSE06": -1.14}, "methods_on_its_sign": "they agree", "mean_from_1_to_2_in_the_cell": {"r²SCAN+rVV10": -1.65, "RPBE": -1.04, "rev-vdW-DF2": -1.5, "HSE06": -1.32}}], "taking_off_an_atom": {"about": "The energy to take one atom of the surface into the gas, alone or with ligands from within 5 Å. PET-MAD-S ranked up to 12 unlike atoms that have enough within that reach, mostly with only their own and the nearest others, and DFT relaxed what the easiest of those left behind. That had no further search, so each value is an upper bound on its reaction's energy in this cell. A lone atom was taken from a modified site. Bonds and moves are net changes, since a like atom can drop into the hole. Only these products were tried.", "from_this_surface": [{"leaves_as": "SiF₂(g)", "its_unpaired_electrons_in_r²SCAN+rVV10": 0, "energy_eV": {"r²SCAN+rVV10": 3.54, "RPBE": 2.35, "rev-vdW-DF2": 2.96, "HSE06": 3.21}, "methods_on_the_sign": "they agree", "bonds_cut": {"Si–Si": 2}, "its_ligands": "It had 2 of its 2 ligands already.", "atoms_tried": 5, "largest_move_of_the_rest_Å": 0.68}], "from_the_starting_surface": [{"leaves_as": "SiH(g)", "its_unpaired_electrons_in_r²SCAN+rVV10": 1, "energy_eV": {"r²SCAN+rVV10": 6.92, "RPBE": 6.04, "rev-vdW-DF2": 6.48, "HSE06": 6.86}, "methods_on_the_sign": "they agree", "bonds_cut": {"Si–Si": 3}, "its_ligands": "It had 1 of its 1 ligand already.", "atoms_tried": 3, "largest_move_of_the_rest_Å": 1.04, "with_the_rest_in_its_lowest_known_form": {"about": "Another calculation reached a lower structure of the remaining atoms, by taking SiI off the surface with H replaced by I (1 in the cell). Getting there from this one may take several hops, which weren't calculated.", "energy_eV": {"r²SCAN+rVV10": 6.76, "RPBE": 5.9, "rev-vdW-DF2": 6.31, "HSE06": 6.73}}}]}, "the_modified_layer": {"about": "All in r²SCAN+rVV10, as means over each group. For the surface's own atoms, two numbers are the values before and after the modification. Bonds are judged by distance. A back bond joins two of the starting surface's atoms, other than H and terminal groups, and counts as broken once it's 25% longer or another atom has gone into it. ICOHP (more negative for a stronger covalent bond, and not a bond energy) and the bond order ICOBI come from our DFT code's own, still provisional projection, and compare only between bonds of the same elements. Bader's charges are left out where their basins are in doubt. Löwdin's depend on the projection, and show only trends.", "added_atoms": [{"atoms": "2 F, bonded to 1 Si", "height_over_those_Å": 0.97, "Bader_charge_e": -0.88, "Löwdin_charge_e": -0.47, "F–Si": {"length_Å": 1.601, "ICOHP_eV": -8.24, "ICOBI": 0.66}}, {"atoms": "2 H, bonded to 1 Si", "height_over_those_Å": 0.51, "Bader_charge_e": -0.67, "Löwdin_charge_e": -0.07, "H–Si": {"length_Å": 1.493, "ICOHP_eV": -6.0, "ICOBI": 0.94}}], "lowest_and_highest_added_atom_over_the_starting_top_Å": [-0.85, -0.11], "mean_distance_to_the_nearest_like_added_atom_Å": {"H": 3.95, "F": 2.51}, "the_surface's_atoms": [{"atoms": "1 Si, bonded to 2 F of the added atoms", "rise_Å": 0.04, "Bader_charge_e": [0.68, 1.43], "change_of_Löwdin_charge_e": 1.08, "back_bonds_an_atom": {"before": 3.0, "kept": 2.0, "broken": 1.0}, "kept_back_bonds": {"to": "Si", "length_Å": [2.356, 2.341], "ICOHP_eV": [-5.49, -5.89], "ICOBI": [0.941, 0.883]}}, {"atoms": "2 Si, bonded to 1 H of the added atoms", "rise_Å": 0.12, "Bader_charge_e": [0.68, 1.38], "change_of_Löwdin_charge_e": 0.12, "back_bonds_an_atom": {"before": 3.0, "kept": 2.0, "broken": 1.0}, "kept_back_bonds": {"to": "Si", "length_Å": [2.356, 2.348], "ICOHP_eV": [-5.49, -5.53], "ICOBI": [0.941, 0.951]}}], "broken_back_bonds_in_the_cell": 2}, "levels_eV": {"about": "The edges are the highest filled and lowest empty levels on the mesh, from the vacuum over the top face. The whole slab's are often states of its untreated back, so the upper half's take only levels with a third or more of their weight above about the starting slab's middle, and can jump by 1 eV or more as a level crosses that share. They are a thin slab's, which may be surface states, and aren't the bulk's ionisation energy or electron affinity.", "edges": {"r²SCAN+rVV10": {"before": {"whole_slab": [-5.22, -3.77], "upper_half": [-5.22, -3.77]}, "after": {"whole_slab": [-5.42, -3.95], "upper_half": [-5.42, -3.95]}}, "HSE06": {"before": {"whole_slab": [-5.46, -3.59], "upper_half": [-5.46, -3.59]}, "after": {"whole_slab": [-5.69, -3.78], "upper_half": [-5.69, -3.78]}}}, "rise_of_the_vacuum_level_over_the_held_atoms'_potential": {"r²SCAN+rVV10": 0.22, "RPBE": 0.2, "rev-vdW-DF2": 0.21, "HSE06": 0.24}}, "other_structures": {"others_that_r²SCAN+rVV10_relaxed_to_within_0.01_to_0.2_eV_a_cell": 1}, "structure": {"about": "Relaxed in r²SCAN+rVV10, in Cartesian Å, and without its 51 deepest atoms.", "cell": [[10.872, 0.0, 0.0], [0.0, 10.872, 0.0], [0.0, 0.0, 30.0]], "added": ["F 7.55 6.06 12.23", "F 9.24 4.28 11.68", "H 7.10 1.12 11.65", "H 4.22 9.30 11.49"], "others": ["H 0.21 2.54 12.36", "H 2.85 5.28 12.34", "H 5.28 2.85 12.34", "H 2.59 0.15 12.32", "H 5.85 7.75 12.29", "H 8.70 10.30 12.20", "H 10.30 8.73 12.19", "H 1.12 7.11 11.67", "Si 0.14 8.06 11.07", "Si 8.05 0.13 11.07", "Si 5.25 8.31 11.06", "Si 8.24 5.33 10.99", "Si 0.52 2.20 10.94", "Si 4.92 3.22 10.94", "Si 3.22 4.93 10.93", "Si 2.22 0.50 10.92", "Si 6.78 9.53 9.75", "Si 9.56 1.32 9.73", "Si 4.11 6.75 9.73", "Si 9.55 6.81 9.73", "Si 1.44 3.99 9.72", "Si 1.33 9.55 9.71", "Si 6.73 4.09 9.71", "Si 4.00 1.43 9.70", "Si 8.16 2.71 8.41", "Si 0.03 5.40 8.41", "Si 2.72 8.15 8.41", "Si 5.41 0.03 8.41", "Si 8.15 8.16 8.38"]}, "run_times": ["r²SCAN+rVV10 relaxation of the starting surface in our DFT code, with other functionals' single points (80 atoms): 309 s on 16 vCPUs (AMD EPYC).", "r²SCAN+rVV10 relaxations of a gas in our DFT code, with other functionals' single points, 3 runs (2 to 3 atoms): 368 to 1,851 s each on 8 vCPUs (AMD EPYC).", "relaxations with the treatment undone, on the learned potential PET-MAD-S (1.6): 23 s on 16 vCPUs (Intel Xeon 6975P-C).", "r²SCAN+rVV10 relaxations of the surfaces that products leave behind, in our DFT code, with other functionals' single points, 2 runs (78 to 81 atoms): 727 to 731 s each on 16 vCPUs (AMD EPYC).", "HSE06 single points in our DFT code, from r²SCAN+rVV10's states, 2 runs (80 to 84 atoms): 45 to 49 s each on one H200.", "a look for atoms to remove, on the learned potential PET-MAD-S (1.6): 27 s on 16 vCPUs (AMD EPYC).", "basin hopping on the learned potentials PET-MAD-XS and PET-MAD-S (1.6), 3 runs (84 atoms): 615 to 1,180 s each on 16 vCPUs (AMD EPYC).", "random changes to structures, with no calculation: 7 s on 4 vCPUs (AMD EPYC).", "relaxations with a learned potential, and not DFT, 4 runs (84 atoms): 1 to 16 s each on one shared H100.", "r²SCAN+rVV10 relaxations of a coverage's candidates in our DFT code, with other functionals' single points (84 atoms): 1,931 s on 16 vCPUs (Intel Xeon)."]}